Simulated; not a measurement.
{"formula": "TlTaOBr2Cl2", "space_group": "C2", "property": "vacancy", "of": {"defect": "O vacancy", "charge": 0}, "method": {"name": "r²SCAN+rVV10 supercell, relaxed in a fixed cell", "program": "dft", "known_error": "In 25 pure metals the vacancy's energy was 0.3 eV from the measured one on average and up to 1.1 eV off, and O's in twelve oxides 0.8 eV and up to 1.9; no alloy or metallic compound was checked, and of magnetic compounds only two oxides, whose O vacancies were 0.3 and 0.9 eV too high."}, "notes": ["It is in a supercell of 63 atoms that repeats every 11.6 Å.", "In the compound the chemical potential of O is at most its element's, and wherever it is lower, the vacancy costs less by as much.", "This functional tends to spread electrons that may really be localised, with a distortion and a deep level, and no starting structure was made to localise a single one.", "Only the neutral defect was calculated, though in a crystal with a gap a charged one may cost less.", "The values leave out spin–orbit coupling.", "The remaining notes are on the crystal's structure and ground state.", "The gap of a halide in r²SCAN+rVV10 is typically 25 to 35% too narrow, by our tests."], "caution": "Some of these results are doubtful; see the notes after them.", "structure": {"cell": {"a": 12.579, "b": 3.881, "c": 7.606, "beta": 107.85}, "sites": [["Tl", "2a", 0, 0, 0], ["Ta", "2b", 0, 0.4719, 0.5], ["O", "2b", 0, 0.9982, 0.5], ["Br", "4c", 0.1542, 0.5055, 0.8091], ["Cl", "4c", 0.136, 0.5064, 0.3412]], "relaxed_in": "r²SCAN+rVV10", "starting_structure": "a calculated one from the Open Quantum Materials Database"}, "values": {"formation_energy_with_its_atom_put_in_its_element_eV": 6.14, "the_same_with_no_atom_moved_eV": 6.89, "element_as": "O₂ molecules", "change_of_net_moment_muB": 1.9}, "ground_state": {"method": "r²SCAN+rVV10", "program": "dft", "energy_above_hull_meV_per_atom": 0, "magnetic_order": "none"}, "notes_on_the_results": {"notes": ["Relaxing moves the nearest atoms: 2 Ta by 0.05 to 0.30 Å outwards. The distances that shorten by 0.4 Å or more, to under 3.6 Å, are 2 Cl–Cl from 3.88 to 3.37 Å.", "The crystal's gap in r²SCAN+rVV10 is 2.14 eV, and the vacancy leaves 2.0 electrons in the conduction band or near it. Electrons or holes crowd the band of so small a cell, and an estimate of that, 0.04 eV, has been taken off the energy. Even so, the vacancy's energy can lie 0.5 eV from a lone one's.", "A learned potential (PET-OMat) gave DFT its first guess, and found no other low minimum by pushing the atoms around this vacancy."]}, "run_times": {"this_property": ["The learned potential PET-OMat, relaxations of a supercell with a vacancy (62 atoms, 1 defect position): 87 s on 16 vCPUs (AMD EPYC).", "r²SCAN+rVV10 relaxation in a fixed cell, 3 runs (6 k-points): from 45 s (62 atoms, 7 steps) to 3.1 min (62 atoms, spin-polarised, 6 steps) on 16 vCPUs (Intel Xeon), summing to 4.7 min.", "r²SCAN+rVV10 single point, 6 runs (62 atoms, spin-polarised): from 24 s (6 k-points) to 78 s (15 k-points) on 16 vCPUs, summing to 5.0 min.", "r²SCAN+rVV10 single point, 2 runs (7 atoms): 14 s (54 k-points) and 26 s (135 k-points) on 4 vCPUs (Intel Xeon).", "Together these used 3.0 vCPU-hours.", "Its runs, timed or not, include those on the perfect crystal, but not any shared ones behind its element's energy."]}}